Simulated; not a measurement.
{"title": "Electromigration barriers: the Mo adatom on Mo3Si(211)", "crystal": {"formula": "Mo3Si", "structure": "A15", "space group": "Pm-3n (223)", "r²SCAN conventional cell's edges in Å, and its angles": [4.884, 4.884, 4.884, 90.0, 90.0, 90.0]}, "face": "An ideal cut, bare and relaxed, with no search for a reconstruction or segregation. It has Mo and Si outermost. Of this plane's 3 ideal cuts it's the lowest in r²SCAN, at the exact composition. Those cuts are all between whole layers. A face with only part of its top layer wasn't among them, and can be lower.", "method": "Plane-wave PAW DFT, in a periodic slab of 80 atoms, 8.8 Å thick, with its lowest layers held, about 15 Å of vacuum and a dipole correction, at the perfect crystal's lattice at 0 K, with no spin–orbit coupling or zero-point energy. The learned potential PET-MAD proposed the starting structures, and gives none of the values. Structures and vibrations are r²SCAN's, without spin, with 0.25 eV of Gaussian smearing and k-points about 0.23 Å⁻¹ apart. Energies are single points on an interpolated mesh that is twice as fine, extrapolated from 0.15 eV of smearing to none, each with a search for lower electronic and magnetic states at 0.29 Å⁻¹. PBEsol and RPBE take those structures, scaled to their own volumes of the crystal. The smooth cutoff's middle is 450 eV in r²SCAN and 360 eV in the others.", "lab_check": "This method missed its lab check. The main method differed from 11 measured barriers of a metal's own adatom, on faces of Al, Cu, Ir, Rh and W, by 22% on average (9 too high), and gave no value for 1 more. Our limit for passing is 20%. Vacancies, formation energies and compounds' faces are unchecked.", "our_tests": "In r²SCAN, on pure metals, larger slabs moved 47 defects' easiest barriers on average by 5% of their mean size (0.29 eV at most, and 8 by over 10%), their formation energies by 10% (0.22 eV, and 22), and 39 activation energies by 4% (0.28 eV, and 7). Denser k-points moved barriers and activation energies by under 1% on average, and δD's prefactor by up to twofold. Compounds' faces weren't tested so. A search can miss a lower form or route. ", "about": "As this defect travels it carries 1 Mo atom with it. A migration barrier is the highest saddle of the lowest route found on which the defect advances without end, over the lowest form that has the same atoms, which needn't lie on that route. How much it carries depends on its number too, so the activation energy adds its formation energy, with atoms taken from or given to the bulk. That is an effective energy at 300 °C, with the chemical potentials that the bulk's single defects set at the exact composition. δD is its number per area in equilibrium, with its vibrations' entropy, times its diffusion coefficient and an atom's volume, on a terrace with no steps or thermal expansion. Neither δD nor the activation energy is given where it forms for under 0.15 eV in this slab, since a face with so cheap a defect wouldn't stay as it was cut. Rates are from classical harmonic transition-state theory, with the forms in equilibrium with each other, and are poor for barriers under about 0.15 eV. All methods use r²SCAN's vibrations of all the free atoms, in which any mode under 0.8 THz counts as that, but for a saddle's unstable one. Diffusion is that of a walk on the listed hops. A hop with no prefactor of its own takes that of r²SCAN's limiting one, and a form with no vibrations of its own takes the entropy of r²SCAN's lowest. The walk's count of parallel paths can be threefold off. The temperatures stand for a working chip, an accelerated test and the hottest step in making its wiring, at zero pressure. The current's force isn't calculated here. Lengths are in Å, volumes in Å³, charges in e and moments in μB. Bader charges are rough, and are left out where the program found their basins unstable.", "search": {"about": "The potential tried the extra atom's hops, alone and in exchange with a neighbour. The defect could have at most two further misplaced atoms or empty sites, within about 5 Å, and no deeper than 1.6 Å. That width left out its displaced neighbours. A second search, from another seed, went on from the first. It sought no saddle over 7 eV. r²SCAN screened the likely hops by single points, and refined the lowest routes by climbing-image elastic bands.", "on the potential": {"forms": 9, "elastic bands": 206}, "in r²SCAN": {"single points": 29, "relaxations": 4, "elastic bands": 6}}, "supercell": [[6.9069, -8.4592, 0.0], [6.9069, 8.4592, 0.0], [0.0, 0.0, 24.0]], "top layers of the clean face, in r²SCAN": {"Si": {"mean Bader charge": -0.69}, "Mo": {"mean Bader charge": 0.15}}, "forms, with energies over each method's lowest": [{"form": 1, "energy, eV": {"r²SCAN": 0.0, "PBEsol": 0.0, "RPBE": 0.0}, "in r²SCAN": {"parts": [{"part": "Mo adatom", "height over the top": 0.89, "straight beneath": "Mo, 2.7 down", "neighbours": {"Mo": "1 at 2.32, 1 at 2.65, 1 at 2.74, 1 at 2.97", "Si": "1 at 2.54, 1 at 2.61"}, "Bader charge": -0.0}], "structure": {"elements, in order": "Si8Mo24Si12Mo37", "positions": [[6.9069, -7.0493, 6.9985], [6.9069, -2.8197, 6.9985], [3.4535, 4.2296, 8.9923], [3.4535, 0.0, 8.9923], [6.9069, 1.4099, 6.9985], [6.9069, 5.6395, 6.9985], [3.4535, -4.2296, 8.9923], [10.3604, 0.0, 8.9923], [2.5901, 0.7049, 6.5], [4.3168, 4.9345, 6.5], [12.0871, -0.7049, 6.9985], [8.6336, -4.9345, 6.9985], [9.497, -2.1148, 7.4969], [4.3168, 2.1148, 7.4969], [6.0435, 3.5247, 8.4939], [7.7703, -0.7049, 8.4939], [1.7267, 2.1148, 8.9923], [5.1802, 6.3444, 8.9923], [6.0435, 0.7049, 9.4908], [7.7703, -3.5247, 9.4908], [9.497, 0.7049, 6.5], [4.3168, -3.5247, 6.5], [5.1802, -0.7049, 6.9985], [8.6336, 3.5247, 6.9985], [2.5901, -2.1148, 7.4969], [11.2237, 2.1148, 7.4969], [6.0435, -4.9345, 8.4939], [0.8634, -0.7049, 8.4939], [8.6336, 2.1148, 8.9923], [5.1802, -2.1148, 8.9923], [12.9504, 0.7049, 9.4908], [7.7703, 4.9345, 9.4908], [6.8945, -1.4152, 10.9785], [6.9156, -5.6405, 10.9546], [3.4552, 1.4197, 12.9752], [10.3459, -2.8356, 12.9695], [6.9934, -4.1873, 14.9074], [13.751, -0.0514, 14.946], [6.8946, 7.0401, 10.9933], [6.9196, 2.8183, 10.9835], [10.3842, 1.4181, 12.9597], [3.4355, -2.8236, 12.9508], [6.9775, 4.1935, 14.9289], [6.8394, -0.0488, 14.9235], [9.4952, -2.1019, 10.4724], [4.3209, 2.1241, 10.4838], [5.1727, 4.9159, 11.0027], [1.7357, 0.6865, 10.9974], [9.4973, -4.931, 11.4926], [11.2235, -0.7163, 11.5], [6.0848, 0.7165, 12.4523], [7.7436, -3.5122, 12.4648], [8.5986, -0.765, 13.0001], [5.2192, 3.4646, 13.0195], [5.9781, 6.3478, 13.5175], [7.7954, -6.3036, 13.4209], [9.6053, -4.8676, 14.5269], [11.0708, -0.5876, 14.4589], [5.1119, 1.9843, 14.9621], [8.6982, -2.1602, 14.9701], [2.4265, 0.8238, 15.3425], [4.4541, 5.0652, 15.2711], [2.584, -2.1012, 10.4726], [11.2222, 2.1271, 10.4728], [5.178, -3.5402, 10.9945], [8.6443, 0.6949, 10.9965], [9.4931, 3.5248, 11.5017], [4.3153, -0.7022, 11.4926], [12.9876, 0.708, 12.4532], [7.7251, 4.949, 12.4657], [1.6979, -0.7542, 13.0228], [5.2202, -4.9886, 12.9931], [5.9715, -2.0972, 13.4883], [7.8236, 2.1179, 13.4931], [9.6455, 3.6169, 14.4488], [4.2196, -0.6315, 14.4349], [12.1187, 2.0199, 14.9965], [8.7147, 6.2721, 14.9641], [9.3285, 0.8385, 15.264], [4.4762, -3.4212, 15.271], [0.6874, 2.136, 16.1526]]}}}, {"form": 2, "energy, eV": {"r²SCAN": 0.67, "PBEsol": 0.75, "RPBE": 0.55}, "in r²SCAN": {"parts": [{"part": "Mo adatom", "height over the top": 1.39, "straight beneath": "no atom", "neighbours": {"Mo": "1 at 2.41, 1 at 2.44, 1 at 2.60, 1 at 2.77"}}]}}, {"form": 3, "energy, eV": {"r²SCAN": 0.76, "PBEsol": 0.84, "RPBE": 0.67}, "in r²SCAN": {"parts": [{"part": "Mo adatom", "height over the top": 1.3, "straight beneath": "no atom", "neighbours": {"Mo": "2 at 2.39, 1 at 2.67", "Si": "1 at 2.62"}}]}}], "hops, with energies likewise": [{"hop": 1, "from form": 2, "to form": 3, "moves": ["Mo goes 2.05 Å"], "saddle, eV": {"r²SCAN": 1.2, "PBEsol": 1.27, "RPBE": 1.07}}, {"hop": 2, "from form": 1, "to form": 3, "moves": ["Mo goes 2.79 Å"], "saddle, eV": {"r²SCAN": 1.22, "PBEsol": 1.29, "RPBE": 1.11}}, {"hop": 3, "from form": 3, "to form": 2, "moves": ["Mo goes 2.94 Å"], "saddle, eV": {"r²SCAN": 1.45, "PBEsol": 1.55, "RPBE": 1.28}, "r²SCAN Vineyard prefactor from form 1, THz": 7.2}, {"hop": 4, "from form": 1, "to form": 2, "moves": ["Mo goes 4.24 Å"], "saddle, eV": {"r²SCAN": 1.77, "PBEsol": 1.9, "RPBE": 1.59}, "r²SCAN Vineyard prefactor from form 1, THz": 5.0}], "directions": {"along [01-1]": {"the hops in one period of r²SCAN's route, each in some orientation and sense": [4, 1, 2], "limiting hop": {"r²SCAN": 4, "PBEsol": 4, "RPBE": 4}, "migration barrier, eV": {"r²SCAN": 1.77, "PBEsol": 1.9, "RPBE": 1.59, "spread": "0.31 eV, or 18% of their mean size"}, "activation energy, with its formation, eV": {"r²SCAN": 2.64, "PBEsol": 2.71, "RPBE": 2.37, "spread": "0.35 eV, or 13% of their mean size"}, "rates": {"r²SCAN unstable mode, i THz": 1.3, "r²SCAN Vineyard prefactor from form 1, in the fixed cell, THz": 5.0, "log10 of the passages over one such saddle each way, per second, over the number of defects in the lowest form": {"100 °C": {"r²SCAN": -11.2, "PBEsol": -13.0, "RPBE": -8.8, "spread": 4.2}, "300 °C": {"r²SCAN": -2.9, "PBEsol": -4.0, "RPBE": -1.3, "spread": 2.7}, "400 °C": {"r²SCAN": -0.6, "PBEsol": -1.5, "RPBE": 0.8, "spread": 2.3}}}, "log10 of the defect's own diffusion coefficient at 300 °C, in cm²/s": {"r²SCAN": -17.2, "PBEsol": -18.3, "RPBE": -15.6}, "log10 of δD, in cm³/s": {"100 °C": {"r²SCAN": -45.3, "PBEsol": -46.4, "RPBE": -41.7, "spread": 4.7}, "300 °C": {"r²SCAN": -32.9, "PBEsol": -33.6, "RPBE": -30.5, "spread": 3.1}, "400 °C": {"r²SCAN": -29.5, "PBEsol": -30.0, "RPBE": -27.4, "spread": 2.6}}, "limiting saddle, in r²SCAN": {"moving atoms": [{"element": "Mo", "off the straight line": 0.85, "neighbours": {"Mo": "1 at 2.25, 1 at 2.68", "Si": "1 at 2.40"}, "Bader charge": -0.04}], "structure": {"elements, in order": "Si8Mo24Si12Mo37", "positions": [[6.9069, -7.0493, 6.9985], [6.9069, -2.8197, 6.9985], [3.4535, 4.2296, 8.9923], [3.4535, 0.0, 8.9923], [6.9069, 1.4099, 6.9985], [6.9069, 5.6395, 6.9985], [3.4535, -4.2296, 8.9923], [10.3604, 0.0, 8.9923], [2.5901, 0.7049, 6.5], [4.3168, 4.9345, 6.5], [12.0871, -0.7049, 6.9985], [8.6336, -4.9345, 6.9985], [9.497, -2.1148, 7.4969], [4.3168, 2.1148, 7.4969], [6.0435, 3.5247, 8.4939], [7.7703, -0.7049, 8.4939], [1.7267, 2.1148, 8.9923], [5.1802, 6.3444, 8.9923], [6.0435, 0.7049, 9.4908], [7.7703, -3.5247, 9.4908], [9.497, 0.7049, 6.5], [4.3168, -3.5247, 6.5], [5.1802, -0.7049, 6.9985], [8.6336, 3.5247, 6.9985], [2.5901, -2.1148, 7.4969], [11.2237, 2.1148, 7.4969], [6.0435, -4.9345, 8.4939], [0.8634, -0.7049, 8.4939], [8.6336, 2.1148, 8.9923], [5.1802, -2.1148, 8.9923], [12.9504, 0.7049, 9.4908], [7.7703, 4.9345, 9.4908], [6.8886, -1.4094, 10.9758], [6.9222, -5.6472, 10.9826], [3.4683, 1.4038, 12.9622], [10.346, -2.8305, 12.9537], [7.0857, -4.1254, 14.833], [13.7168, -0.0696, 14.9601], [6.8879, 7.045, 10.9917], [6.924, 2.8148, 10.982], [10.3789, 1.4088, 12.9512], [3.4512, -2.8113, 12.9839], [6.9731, 4.1741, 14.9218], [6.82, -0.0443, 14.9345], [9.4951, -2.1019, 10.4703], [4.3201, 2.1268, 10.4755], [5.1718, 4.9142, 10.9923], [1.732, 0.685, 11.0071], [9.4991, -4.9449, 11.5061], [11.2232, -0.7114, 11.4993], [6.0847, 0.7189, 12.4564], [7.745, -3.5012, 12.4321], [8.591, -0.7579, 12.9942], [5.2189, 3.4522, 13.0023], [5.9806, 6.3366, 13.4927], [7.8256, -6.3408, 13.5086], [9.6614, -4.8375, 14.4852], [11.0645, -0.6238, 14.4573], [5.1323, 2.0333, 14.9633], [8.7488, -2.127, 14.9727], [2.4064, 0.811, 15.2524], [4.4886, 5.0507, 15.2764], [2.5876, -2.1064, 10.4865], [11.2228, 2.1244, 10.4608], [5.1779, -3.538, 10.9989], [8.6454, 0.6936, 10.9896], [9.499, 3.5212, 11.4972], [4.3158, -0.7071, 11.5065], [12.9818, 0.7213, 12.4612], [7.7343, 4.9379, 12.4623], [1.6746, -0.77, 13.0174], [5.2023, -4.9795, 12.9698], [5.9872, -2.0828, 13.4921], [7.8342, 2.1042, 13.5008], [9.6396, 3.6242, 14.4436], [4.1735, -0.6052, 14.468], [12.032, 2.01, 15.076], [8.7365, 6.2191, 14.9523], [9.315, 0.8031, 15.2685], [4.6081, -3.5439, 15.3361], [-0.7771, 3.1817, 16.7075]]}}}, "across [01-1]": {"the hops in one period of r²SCAN's route, each in some orientation and sense": [3, 1, 3, 1], "limiting hop": {"r²SCAN": 3, "PBEsol": 3, "RPBE": 3}, "migration barrier, eV": {"r²SCAN": 1.45, "PBEsol": 1.55, "RPBE": 1.28, "spread": "0.27 eV, or 19% of their mean size"}, "form 1 isn't on this route, whose barrier from its own lowest form is, in eV": {"PBEsol": 0.8, "RPBE": 0.73}, "activation energy, with its formation, eV": {"r²SCAN": 2.32, "PBEsol": 2.36, "RPBE": 2.06, "spread": "0.30 eV, or 13% of their mean size"}, "rates": {"r²SCAN unstable mode, i THz": 1.3, "r²SCAN Vineyard prefactor from form 1, in the fixed cell, THz": 7.2, "log10 of the passages over one such saddle each way, per second, over the number of defects in the lowest form": {"100 °C": {"r²SCAN": -6.7, "PBEsol": -8.1, "RPBE": -4.5, "spread": 3.6}, "300 °C": {"r²SCAN": 0.1, "PBEsol": -0.8, "RPBE": 1.6, "spread": 2.4}, "400 °C": {"r²SCAN": 2.0, "PBEsol": 1.2, "RPBE": 3.2, "spread": 2.0}}}, "log10 of the defect's own diffusion coefficient at 300 °C, in cm²/s": {"r²SCAN": -14.7, "PBEsol": -15.5, "RPBE": -13.2}, "log10 of δD, in cm³/s": {"100 °C": {"r²SCAN": -41.3, "PBEsol": -41.9, "RPBE": -37.8, "spread": 4.1}, "300 °C": {"r²SCAN": -30.4, "PBEsol": -30.8, "RPBE": -28.1, "spread": 2.7}, "400 °C": {"r²SCAN": -27.3, "PBEsol": -27.7, "RPBE": -25.4, "spread": 2.3}}, "limiting saddle, in r²SCAN": {"moving atoms": [{"element": "Mo", "off the straight line": 0.33, "neighbours": {"Mo": "1 at 2.24, 1 at 2.32, 1 at 3.05"}, "Bader charge": -0.07}], "structure": {"elements, in order": "Si8Mo24Si12Mo37", "positions": [[6.9069, -7.0493, 6.9985], [6.9069, -2.8197, 6.9985], [3.4535, 4.2296, 8.9923], [3.4535, 0.0, 8.9923], [6.9069, 1.4099, 6.9985], [6.9069, 5.6395, 6.9985], [3.4535, -4.2296, 8.9923], [10.3604, 0.0, 8.9923], [2.5901, 0.7049, 6.5], [4.3168, 4.9345, 6.5], [12.0871, -0.7049, 6.9985], [8.6336, -4.9345, 6.9985], [9.497, -2.1148, 7.4969], [4.3168, 2.1148, 7.4969], [6.0435, 3.5247, 8.4939], [7.7703, -0.7049, 8.4939], [1.7267, 2.1148, 8.9923], [5.1802, 6.3444, 8.9923], [6.0435, 0.7049, 9.4908], [7.7703, -3.5247, 9.4908], [9.497, 0.7049, 6.5], [4.3168, -3.5247, 6.5], [5.1802, -0.7049, 6.9985], [8.6336, 3.5247, 6.9985], [2.5901, -2.1148, 7.4969], [11.2237, 2.1148, 7.4969], [6.0435, -4.9345, 8.4939], [0.8634, -0.7049, 8.4939], [8.6336, 2.1148, 8.9923], [5.1802, -2.1148, 8.9923], [12.9504, 0.7049, 9.4908], [7.7703, 4.9345, 9.4908], [6.888, -1.4148, 10.9811], [6.9202, -5.6464, 10.9863], [3.474, 1.4163, 12.9651], [10.3471, -2.8334, 12.9847], [6.941, -4.2971, 14.9119], [13.7296, -0.0363, 14.9383], [6.896, 7.0469, 10.9693], [6.9235, 2.8123, 10.9835], [10.3826, 1.4026, 12.9653], [3.432, -2.8165, 12.9596], [7.0386, 4.1701, 14.9223], [6.8116, -0.0467, 14.8937], [9.5012, -2.1163, 10.4789], [4.3173, 2.1265, 10.47], [5.1709, 4.9225, 10.9901], [1.7336, 0.6938, 10.9961], [9.5035, -4.9373, 11.508], [11.2226, -0.7138, 11.5054], [6.0769, 0.7192, 12.4581], [7.7307, -3.511, 12.4605], [8.5878, -0.7325, 12.9755], [5.2224, 3.457, 12.9937], [6.0142, 6.3808, 13.4415], [7.8415, -6.3385, 13.5015], [9.6457, -4.8501, 14.507], [11.0971, -0.6414, 14.4853], [5.1803, 2.0676, 14.957], [8.6891, -2.2317, 15.04], [2.4239, 0.8147, 15.27], [4.5963, 5.0772, 15.3527], [2.5887, -2.1039, 10.4756], [11.2241, 2.1241, 10.4711], [5.1699, -3.5412, 10.9886], [8.6415, 0.6738, 10.9988], [9.4997, 3.514, 11.5011], [4.3128, -0.7024, 11.4948], [12.9811, 0.7132, 12.4706], [7.7379, 4.9403, 12.4565], [1.684, -0.7548, 13.0045], [5.2171, -5.0052, 12.9943], [5.9646, -2.1195, 13.4771], [7.8313, 2.1194, 13.4947], [9.6557, 3.6279, 14.4557], [4.1696, -0.5899, 14.4555], [12.0298, 2.0455, 14.9634], [8.6826, 6.2981, 14.9582], [9.3224, 0.8106, 15.2547], [4.4755, -3.3988, 15.2661], [2.9006, 5.5435, 16.8621]]}}}}, "for reference, copper's adatom on (111), calculated alike": {"migration barrier, eV": {"r²SCAN": 0.05, "PBEsol": 0.05, "RPBE": 0.05}, "activation energy, with its formation, eV": {"r²SCAN": 0.94, "PBEsol": 0.99, "RPBE": 0.75}}, "doubts": ["Some of these results are doubtful; see the notes after them."], "notes_on_the_results": {"doubts": ["In r²SCAN the Si adatom on (211) forms for under 0.15 eV, so in equilibrium this face wouldn't stay as it was cut."]}, "run_times": ["r²SCAN relaxation of the crystal, and its stresses in each functional, in the DFT code (8 atoms): 29 s on 16 vCPUs (AMD EPYC).", "r²SCAN relaxation of the clean face in the DFT code (40 atoms): 41 s on 16 vCPUs (AMD EPYC).", "r²SCAN relaxation, 5 runs (80 to 81 atoms): 11 to 15 s each on one H100.", "r²SCAN single point, with a search for lower electronic states, in the DFT code, 8 runs (80 to 81 atoms): 38 to 55 s each on one H100.", "PBEsol single point, with a search for lower electronic states, in the DFT code (80 atoms): 177 s on 16 vCPUs (AMD EPYC).", "RPBE single point, with a search for lower electronic states, in the DFT code (80 atoms): 181 s on 16 vCPUs (AMD EPYC).", "r²SCAN vibrations in the DFT code (80 atoms): 3,057 s on 16 vCPUs (AMD EPYC).", "search for forms and paths on a learned potential (81 atoms): 1,404 s on 16 vCPUs (AMD EPYC).", "r²SCAN single points on proposed structures in the DFT code, 6 runs (81 atoms): 15 to 24 s each on one H100.", "r²SCAN climbing-image elastic band in the DFT code, 6 runs (81 atoms): 47 to 90 s each on one H100.", "PBEsol single point, with a search for lower electronic states, in the DFT code, 7 runs (81 atoms): 15 to 31 s each on one H100.", "RPBE single point, with a search for lower electronic states, in the DFT code, 7 runs (81 atoms): 16 to 24 s each on one H100.", "r²SCAN vibrations, for some of the atoms, in the DFT code, 12 runs (81 atoms): 127 to 156 s each on one H100.", "search for forms and paths on a learned potential (81 atoms): 1,110 s on 32 vCPUs (Intel Xeon)."]}